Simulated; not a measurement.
{"formula": "KTl2VF6", "space_group": "P2_1/c", "property": "refractive index and optical absorption", "method": {"name": "r²SCAN+U by independent particles, moved to HSE06's gap, without excitons, local fields, phonons or spin–orbit coupling", "program": "dft", "known_error": "We have no test on magnets, and in our tests on 54 other crystals with direct gaps over 1.2 eV, it missed the refractive index measured below the gap by 3% on average."}, "notes": ["In a magnet one shift for all transitions is crude, and those within an ion's own shell, which colour many such crystals, are missing. If p, d or f levels of Tl form a band edge, spin–orbit coupling mixes them, which can brighten a weak or forbidden transition, though not one that parity forbids, and can shrink the spread between polarisations.", "The onsets share the error of HSE06's gap. In our tests on 44 magnetic insulators of 3d metals, HSE06 missed the measured gap, mostly an edge of absorption, by 0.7 eV on average, and was usually too wide.", "Coordinates of k are in the reciprocal axes of the conventional cell.", "The remaining notes are on the crystal's structure and ground state.", "In our tests on five chlorides and bromides, the gap in r²SCAN with a U was up to 1.5 eV too narrow. We have tested no fluoride, whose gap may be several eV too narrow.", "r²SCAN+U can choose the wrong magnetic order, or give one to a crystal that really has none."], "caution": "Some of these results are doubtful; see the notes after them.", "values": {"refractive_index_at_long_wavelengths": 1.66, "electronic_permittivity": 2.74, "refractive_index_at_589_nm": 1.68, "refractive_index_at_589_nm_by_polarisation": {"along b": 1.67, "at 20° from a": 1.67, "at 55° from c": 1.68}, "birefringence_at_long_wavelengths": 0.015, "birefringence_at_589_nm": 0.016, "abbe_number": 46, "onset_of_direct_absorption_at_1_per_μm_eV": 3.7, "onset_above_band_gap_eV": 0.16, "onset_of_direct_absorption_at_10_per_μm_eV": 6.94, "direct_absorption_at_589_nm_per_μm": 0, "efficiency_of_an_ideal_solar_cell_0.5_μm_thick_by_direct_absorption_percent": 0.2}, "structure": {"cell": {"a": 6.002, "b": 6.583, "c": 10.822, "beta": 124.63}, "sites": [["K", "2a", 0, 0, 0], ["Tl", "4e", 0.2248, 0.0315, 0.7336], ["V", "2d", 0.5, 0, 0.5], ["F", "4e", 0.2186, 0.1681, 0.4955], ["F", "4e", 0.2735, 0.7324, 0.9599], ["F", "4e", 0.3194, 0.0424, 0.2872]], "relaxed_in": "r²SCAN+U (U = 1 eV on V)", "starting_structure": "a calculated one from the Alexandria database"}, "ground_state": {"method": "r²SCAN+U", "program": "dft", "energy_above_hull_meV_per_atom": 0, "magnetic_order": "ferromagnetic", "kind_of_order_is_decided_in_this_method": false}, "notes_on_the_results": {"notes": ["Every transition is moved up by 1.76 eV, which makes the least direct gap 3.58 eV, as in HSE06. The band gap in HSE06 is 3.54 eV, and without phonons nothing is absorbed between the two.", "The transition across r²SCAN+U's least direct gap, at the zone-boundary point k = (0.5, 0, −1), is forbidden or nearly so: its Kane energy 2|p|²/m is under 0.01 eV. No transition at that point up to 3.0 eV higher has a mean Kane energy of 1 eV.", "Some polarisation reaches 1 per μm at 3.67 eV, but from 3.74 to 5.11 eV none does, and only at 5.37 eV do they all. The first polarisation lies perpendicular to the ab plane and the last at 16° from c, 18° apart. In between, the strongest absorption falls back to 0.00 per μm, at 3.90 eV.", "Up to 11 eV, the mean ε₂, smoothed by 0.1 eV, has peaks of 0.23 at 6.2 eV, 3.3 at 8.0 eV and 4.3 at 9.8 eV.", "A weaker band lies below the main absorption, and the onset at 1 per μm may be either's.", "The remaining notes are on the crystal's structure and ground state.", "The magnetic order is undecided, since the lowest states are too close to rank with confidence.", "The gap depends on the order: in r²SCAN+U and on the same k-points, another state, with opposed spins and no net moment, has a gap that is 0.06 eV wider."]}, "run_times": {"this_property": ["HSE06 single point with band energies (20 atoms, 24 k-points, bands at 4 k-points, spin-polarised): 2.0 min on 16 vCPUs (Intel Xeon).", "r²SCAN+U single point with independent-particle optics (20 atoms, 120 k-points, 173 bands, k·p interpolation between the k-points, spin-polarised): 1.9 min on 16 vCPUs (Intel Xeon).", "r²SCAN+U single point with independent-particle optics (20 atoms, 120 k-points, 1 k-point for the optics, 41 empty bands, spin-polarised): 98 s on 16 vCPUs (Intel Xeon).", "Together these used 89 vCPU-minutes."]}}